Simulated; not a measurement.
{"formula": "RbCeTa2O7", "space_group": "P4/mmm", "property": "magnetic ordering temperature, exchange couplings and magnons", "method": {"name": "r²SCAN+U (U = 1 eV on Ce) fit to collinear orders' energies, with a classical Monte Carlo", "program": "The DFT code and UppASD 6.0.2", "known_error": "Our tests had too few crystals with such spins to give its error."}, "notes": ["The couplings are from the energies of collinear orders, with the relaxed crystal held. 10 runs were made, in cells of up to 22 atoms. The k-meshes have 24 to 36 points.", "The Curie–Weiss temperature is much rougher than an ordering temperature, and can have the wrong sign where couplings compete.", "With the same couplings, quantum spins S would have mean-field and Curie–Weiss temperatures (S + 1)/S times as large as these classical ones.", "With a U the couplings and magnons may still be too strong. Classical spins order too low, which can hide that in the temperature.", "The remaining notes are on the crystal's structure and ground state.", "In our tests on UO₂, CeO₂ and CeF₃, the gap in r²SCAN+U was about 1 to 3 eV too narrow (against the measured gaps in Chen and Kaltsoyannis, J. Phys. Chem. C 126, 11426, 2022; Lukens et al., Chemical Science, 2023; and Itoh et al., Journal of Luminescence, 2009).", "r²SCAN+U can choose the wrong magnetic order, or give one to a crystal that really has none."], "caution": "Some of these results are doubtful; see the notes after them.", "structure": {"cell": {"a": 3.874, "c": 11.194}, "sites": [["Rb", "1a", 0, 0, 0], ["Ce", "1b", 0, 0, 0.5], ["Ta", "2h", 0.5, 0.5, 0.2978], ["O", "1d", 0.5, 0.5, 0.5], ["O", "2h", 0.5, 0.5, 0.1384], ["O", "4i", 0, 0.5, 0.3365]], "relaxed_in": "r²SCAN+U (U = 1 eV on Ce)", "starting_structure": "a calculated one, made by putting other elements into a structure from the Materials Project or the Crystallography Open Database and relaxing it with the learned potential PET-OMat"}, "values": {"neel_temperature_K": null}, "ground_state": {"method": "r²SCAN+U", "program": "dft", "energy_above_hull_meV_per_atom": 28, "magnetic_order": "antiferromagnetic"}, "notes_on_the_results": {"notes": ["Because of the f moments of Ce, none of the figures below is given as a value.", "They are fitted to E = −Σ J e·e over pairs of unit vectors, so a positive J favours parallel spins. There are 3 couplings, out to 11.2 Å, which take in those of longer bonds. Of the couplings, 1 is too small to tell from none, and taken as none. The fit has no separate term for one bond within that reach, at 7.75 Å, so its coupling is either missing or taken in by others. The model lacks a coupling between spins two steps apart along a row of neighbours, at 7.7 Å, which no order in a merely doubled cell can show. The fit misses the energies by 0.00 meV per spin, where those energies span 0.80 meV per spin. The spins are Ce 1.0 μB, by the orders' net moments. Spin–orbit coupling is left out, and the functional describes the f moments of Ce badly, so what follows may be far from the truth.", "The chief couplings in meV, each with the first atom's number of such neighbours and how their spins lie: Ce–Ce −0.20 (4 at 3.87 Å, opposed), 0.00 (4 at 5.48 Å, parallel).", "All of one atom's couplings add up to: Ce +0.79 meV. In such a sum each counts as positive where it favours this order. In the model, parallel spins lie 0.80 meV per spin above this order, with the structure held.", "In the model this order is stable against every small turn, so no spiral, canting or other order lies lower. But the coupling that the model lacks, two steps along a row, can turn such an order into a spiral, and usually lowers the ordering temperature. So a spiral isn't ruled out for the crystal.", "In a classical Monte Carlo (UppASD) it orders at 1.2 K, against 3.0 K in mean field. In one direction its order has next to no stiffness, since its layers or chains are hardly coupled or since couplings cancel, and a lone layer or chain of such spins never quite orders. So the Monte Carlo's figure is only an estimate: the temperature at which the order spreads across the finite sample that was simulated, or across one of its layers. Whether and where the real crystal orders would depend on its anisotropy and on quantum fluctuations, which are left out. The Curie–Weiss temperature is −3.2 K for these classical spins.", "Magnons, by UppASD's linear spin-wave theory without anisotropy: their band is 1.6 meV wide, and long waves travel at 0.65 km/s in the fastest direction. The long waves' speed in the slowest direction couldn't be settled."]}, "run_times": {"this_property": ["r²SCAN+U single point, 10 runs (22 atoms, spin-polarised): from 29 s (25 k-points) to 78 s (36 k-points) on 4 vCPUs (Intel Xeon), summing to 8.6 min.", "UppASD, classical Heisenberg Monte Carlo temperature scan with the model's ground state and spin waves (2 spins and 8 couplings per cell, supercells of some thousands of spins): 39 s on 16 vCPUs (Intel Xeon).", "Together these used 45 vCPU-minutes."]}}